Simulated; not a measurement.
{"material": "amorphous Ga₃₀Se₇₀", "nominal_atomic_percent": {"Ga": 30.0, "Se": 70.0}, "how_its_cells_were_made": "A learned potential (a NEP) cooled 6 melts of about 100 atoms (starting temperature 1200 K) at 0.7 K/ps, under 0.3 GPa, and another, PET-MAD, annealed them. VASP, in r²SCAN+rVV10 without spin, then relaxed each glass's atoms and volume at 0 K. The melts were cooled under a load, which was chosen to bring six trial glasses near their measured densities. So fast a quench leaves more disorder than a real glass has, and the composition may really crystallise or unmix.", "cell": "Number 4 of 6. One cell's values scatter about the glass's.", "atoms_in_the_cell": {"Ga": 30, "Se": 70}, "structure": {"method": "A learned potential's quench, last relaxed in r²SCAN+rVV10 by our DFT code.", "cubic_cell_side_angstrom": 14.124, "positions_angstrom": {"Ga": [[14.1, 3.88, 7.7], [9.24, 8.98, 5.38], [0.81, 11.66, 3.03], [0.64, 14.02, 8.62], [3.2, 4.05, 5.96], [10.39, 12.12, 3.86], [4.63, 11.23, 11.8], [0.44, 8.34, 7.8], [4.8, 2.41, 1.19], [11.5, 6.41, 7.2], [13.33, 13.84, 1.26], [11.79, 1.46, 9.46], [5.2, 10.65, 3.19], [2.06, 1.55, 3.07], [5.11, 13.82, 3.81], [9.97, 5.93, 13.74], [12.24, 10.16, 1.27], [8.11, 12.52, 6.12], [7.19, 11.97, 9.78], [7.7, 1.08, 1.54], [1.51, 8.6, 3.38], [10.86, 3.61, 6.34], [6.96, 4.47, 14.12], [10.68, 1.65, 13.62], [12.86, 3.74, 0.03], [3.48, 5.52, 2.81], [3.51, 12.06, 9.21], [10.2, 3.8, 2.67], [8.06, 12.58, 13.01], [5.77, 7.74, 4.84]], "Se": [[7.25, 8.28, 6.54], [9.07, 10.51, 12.65], [10.01, 14.0, 12.12], [5.84, 11.9, 5.19], [11.68, 1.25, 6.96], [12.88, 7.25, 8.95], [6.23, 2.77, 9.87], [11.07, 7.55, 5.18], [7.32, 13.62, 8.06], [4.34, 3.4, 11.16], [4.65, 9.64, 13.56], [12.23, 8.35, 12.36], [0.59, 3.28, 11.18], [10.07, 4.77, 8.26], [9.73, 10.84, 6.95], [13.93, 13.15, 4.6], [10.02, 1.49, 1.8], [9.07, 13.99, 4.56], [8.59, 7.18, 12.3], [4.6, 4.76, 0.75], [3.67, 8.69, 6.36], [2.83, 10.59, 3.92], [2.8, 1.27, 0.84], [10.84, 3.87, 12.69], [7.6, 12.75, 1.34], [1.01, 12.38, 0.81], [10.48, 8.61, 1.66], [4.59, 13.99, 8.32], [2.02, 7.05, 1.75], [12.47, 4.36, 2.29], [2.55, 8.45, 9.4], [9.14, 3.67, 4.75], [13.7, 1.0, 3.31], [12.94, 4.78, 5.83], [5.34, 10.4, 9.55], [11.68, 11.73, 5.84], [13.08, 13.73, 10.18], [6.68, 2.04, 13.71], [13.55, 10.04, 13.41], [3.0, 0.14, 4.72], [12.75, 3.77, 9.75], [8.6, 5.36, 1.55], [1.6, 11.99, 7.53], [4.83, 2.37, 6.4], [9.3, 10.98, 10.34], [4.96, 5.49, 4.69], [2.46, 12.09, 11.33], [2.65, 1.25, 9.03], [13.09, 1.29, 13.59], [7.31, 5.23, 11.89], [2.52, 7.22, 11.45], [5.19, 12.53, 1.53], [14.05, 1.52, 6.83], [14.03, 10.56, 8.42], [5.82, 8.48, 2.61], [8.99, 10.18, 3.29], [13.52, 9.73, 3.39], [0.48, 4.82, 12.92], [6.2, 13.21, 11.71], [1.58, 7.54, 5.73], [6.12, 3.8, 7.79], [4.67, 7.7, 12.25], [12.05, 7.04, 0.21], [1.91, 3.87, 3.87], [6.18, 1.82, 3.23], [3.23, 1.34, 11.35], [4.27, 7.32, 8.14], [11.32, 12.42, 1.58], [2.14, 4.73, 7.97], [9.54, 1.39, 10.34]]}}, "density": {"method": "The volume that VASP's r²SCAN+rVV10 gave after the learned potential's quench.", "known_error": "It was about 4% under the measured density in 32 chalcogenide glasses and films.", "g_per_cm3": 4.49}, "thermal_conductivity": {"method": "Calculated by the harmonic theory of Allen and Feldman, in r²SCAN+rVV10 without spin, by our plane-wave PAW DFT code. That relaxed the cell's atoms again at its volume, to 0.003 eV/Å, and found its force constants by perturbation theory, at 420 eV and Γ. They were interpolated to 4×4×4 wavevectors, with the long-ranged forces of the Born charges. A mode's diffusivity sums its couplings to the others by the heat flux, and we gave that sum's delta function a Gaussian's standard deviation of 0.43 meV, which is four spacings of the lower half of the modes. The modes have Bose–Einstein statistics, and the structure is frozen at every temperature. Anharmonicity, the long free paths of sound waves, any electrons' heat and a film's interfaces are left out.", "known_error": "It usually reads low, and it failed its check on changes. For about 35 chalcogenide glasses and films at room temperature, it gave a median of about 0.75 of the measured value, and 0.6 to 1.15 for eight in ten. Most bulk selenides read about 0.7, as did Ge₂Sb₂Te₅, the best-measured film, while one laboratory's films and two Te-rich glasses mostly read high. It followed the changes among bulk Ge–Ga–Se glasses, but among like tellurides it did worse than assuming none. Other temperatures are unchecked, and many such glasses soften or crystallise below 600 K.", "at_300_k_w_per_m_k": 0.164, "along_x_y_and_z_at_300_k_w_per_m_k": [0.164, 0.195, 0.133], "by_temperature_w_per_m_k": {"100 K": 0.143, "150 K": 0.155, "200 K": 0.16, "250 K": 0.163, "300 K": 0.164, "400 K": 0.166, "500 K": 0.166, "600 K": 0.167}}, "dielectric_response": {"method": "Perturbation theory in r²SCAN+rVV10 by our DFT code, on one shifted k-point, with the ions' part from the harmonic modes at Γ. One soft mode can dominate that part in a cell.", "known_error": "These weren't checked against measurements, and defect levels in a quenched cell's gap can inflate them. In 99 chalcogenide cells the electronic constant was a median 6% above that of a method in VASP, and the static one 9%.", "electronic_dielectric_constant": 6.83, "static_dielectric_constant": 11.4, "mean_born_charges_e": {"Ga": 2.39, "Se": -1.02}}, "run_times": ["r²SCAN+rVV10 relaxation, perturbation theory with a field and Allen–Feldman sums in our DFT code (100 atoms): 4,065 s on 16 vCPUs (AMD EPYC)."]}